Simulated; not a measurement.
{"formula": "ZnCN2", "space_group": "I-42d", "property": "dielectric response", "method": {"name": "r²SCAN perturbation theory, at 0 K", "program": "dft", "known_error": "In our tests against measurements, in r²SCAN, electronic permittivities of main-group and closed-shell compounds were typically 4% too high (65 crystals), and static ones under 20 were 4% off (85, mostly measured at room temperature)."}, "notes": ["The indices and the reflectance, at normal incidence, hold well below the gap and above the vibrations, and the polarisability is by Clausius and Mossotti's relation. A single permittivity is a mean over directions, and the single index and the reflectance follow from the mean electronic permittivity. The principal indices are listed lowest first, and the birefringence is their spread.", "Tensors have x along a and y in the plane of a and b, and a Born tensor is that of the atom at its site's listed position, with a row for each direction of the field.", "The listed frequencies are harmonic, at Γ and transverse, with each degenerate set given once. Stability away from Γ wasn't calculated.", "The static permittivity is for a cell that keeps its shape, so it leaves out any part from a piezoelectric strain.", "The remaining notes are on the crystal's structure and ground state.", "The gap in r²SCAN is typically 20 to 30% too narrow, by our tests."], "caution": "The crystal's structure or ground state is in some doubt; see the notes after the results.", "values": {"static_permittivity": 6.7, "electronic_permittivity": 3.47, "ionic_permittivity": 3.23, "refractive_index": 1.86, "principal_refractive_indices": [1.702, 1.702, 2.148], "birefringence": 0.446, "reflectance_below_the_gap": 0.091, "electronic_polarisability_Å3_per_formula_unit": 5.63, "static_permittivity_tensor": [[5.69, 0, 0], [0, 5.69, 0], [0, 0, 8.73]], "electronic_permittivity_tensor": [[2.9, 0, 0], [0, 2.9, 0], [0, 0, 4.61]], "born_charges_e": [{"site": "Zn", "mean": 2.22, "tensor": [[2.16, 0, 0], [0, 1.9, -0.18], [0, -0.42, 2.59]]}, {"site": "C", "mean": 1.5, "tensor": [[-0.2, 0, 0], [0, 0.81, 1.73], [0, 2.01, 3.88]]}, {"site": "N", "mean": -1.86, "tensor": [[-1.03, 0.28, -0.15], [0.25, -1.3, -0.91], [0.12, -1.11, -3.24]]}], "infrared_active_frequencies_cm-1": [57, 84, 125, 172, 190, 207, 307, 330, 396, 407, 460, 667, 674, 694, 1339, 2088, 2108], "permittivity_that_each_adds": [0.01, 0.0, 0.08, 0.55, 0.72, 0.05, 0.97, 0.23, 0.19, 0.09, 0.0, 0.0, 0.07, 0.01, 0.0, 0.22, 0.04], "other_optical_frequencies_cm-1": [86, 107, 134, 216, 224, 225, 254, 343, 380, 432, 453, 685, 688, 700, 1335, 1345, 2076], "highest_polar_longitudinal_frequency_cm-1": 2233}, "structure": {"cell": {"a": 8.785, "c": 5.412}, "sites": [["Zn", "8d", 0.0464, 0.25, 0.125], ["C", "8d", 0.5686, 0.25, 0.125], ["N", "16e", 0.0724, 0.6913, 0.4201]], "relaxed_in": "r²SCAN", "starting_structure": "a measured one from the Crystallography Open Database"}, "ground_state": {"method": "r²SCAN", "program": "dft", "energy_above_hull_meV_per_atom": 0, "magnetic_order": "none"}, "notes_on_the_results": {"notes": ["Of the 3.23 that the ions add to the mean permittivity, 0.97 comes from the vibration at 307 cm⁻¹ (kinetic energy 52% N, 34% Zn and 14% C), 0.72 from that at 190 cm⁻¹ (57% Zn and 33% N) and 0.55 from that at 172 cm⁻¹ (55% N and 37% Zn). The polar vibrations' mean frequency, weighted by what each adds and taken over inverse squares, is 241 cm⁻¹. That leaves out those under 172 cm⁻¹, which together add only 0.09.", "The lowest optical vibration's kinetic energy is 76% Zn and 17% N, and the highest one's 71% C and 29% N.", "The remaining notes are on the crystal's structure and ground state.", "Learned potentials relaxed some other structures of this formula and put them higher, and DFT didn't calculate them, so one may still be lower."]}, "run_times": {"this_property": ["r²SCAN DFPT Γ-point phonons, permittivity and Born charges with their ground state (16 atoms, 45 k-points, 96-point k-mesh for the field's response in a reduced basis): 3.1 min on 16 vCPUs (AMD EPYC)."]}}